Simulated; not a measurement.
{"material": "amorphous SiO₂/largely crystalline HfO₂ with an oxide layer of 75% Sn and 25% Li", "family": "dipole layers between amorphous silica and largely crystalline hafnia", "design": {"dopant": "Sn", "codopant": "Li", "share": 25}, "added_cations_1e14_per_cm2": {"Li": 1.81, "Sn": 5.44}, "method": "Learned potentials made this structure. NEP89 quenched the two films, and PET-MAD relaxed them, and then, with every mass set to 25 u, melted the middle of the stack at 5000 K, held it at 3200 K for 4.5 ps, cooled it to 1400 K in 9 ps and then to 100 K, and relaxed it. r²SCAN at 500 eV (PAW, Γ point, dipole correction) then relaxed it for up to 12 steps, towards 0.12 eV/Å. Atoms tagged 0 stayed where the potentials put them, and those tagged 2 moved as one body. The undoped stacks' and crystalline oxides' values were calculated beforehand in the DFT code, with the same PAW files. A threshold shift is the vacuum step of a blank, which is the same stack with a layer of HfO₂, less this stack's.", "check_against_measurements": "This method missed its check: for six elements, differences between mean shifts were 0.32 V off, where 0.25 was allowed and predicting no change gives 0.44. That supports a large change's direction, and not its size. The other quantities are unchecked. No measured shift was compared for Li. No measured shift was compared for Sn.", "limits": "There is no silicon channel, gate metal or fixed charge, and the layer was put at the interface by hand. The potentials have no explicit long-range electrostatics. PET-MAD's energies favour large dipoles more than r²SCAN's do, so it probably exaggerates differences between layers. The slab's free faces can set its gap. The melt's height is fixed by an assumed volume for each oxide, which the added thickness mostly repeats.", "note": "This is one small glass. Its step scatters from glass to glass by 0.6 to 1.2 V, depending on the layer, so only the mean of many is a prediction. A state's shares are as the DFT code divides it among the atoms, and another division would give other shares.", "zero_of_the_shifts": "The blank only adds HfO₂ to HfO₂, which should shift nothing, yet its vacuum step lies 0.26 ± 0.05 V from that of the stack with no layer, for an unknown cause. So the zero of these shifts is unsure by about that much, and those from the blank were mostly more negative than the measured ones.", "threshold_shift_of_all_cells_V": {"mean": -0.307, "standard_error": 0.076, "cells": 122, "mean_from_the_stack_with_no_layer": -0.059}, "r2SCAN": {"vacuum_step_hafnia_less_silica_eV": -1.812, "slab_gap_eV": 2.916, "highest_filled_state_shares": {"Si": 0.0, "O": 0.94, "Hf": 0.05, "Sn": 0.0, "Li": 0.0}, "lowest_empty_state_shares": {"Si": 0.02, "O": 0.55, "Hf": 0.05, "Sn": 0.37, "Li": 0.0}, "threshold_shift_V": -0.493, "largest_force_left_eV_per_angstrom": 0.111, "dopants": {"Li": {"effective_coordination_number": 2.43, "oxygen_bond_angstrom": 1.945, "share_of_its_oxygens_on_Si": 0.8, "share_of_its_oxygens_on_Hf": 0.2}, "Sn": {"effective_coordination_number": 4.9, "oxygen_bond_angstrom": 2.019, "share_of_its_oxygens_on_Si": 0.6, "share_of_its_oxygens_on_Hf": 0.4}}, "Si_O_Si_bridges": 38, "oxygens_on_one_Si": 20, "O_O_bonds": 0}, "structure_from_the_learned_potentials": {"cell_angstrom": [10.5, 10.5, 29.0], "elements": "Si O Si Si Si O O Si O O Si O O O O O Si O Si O O O O Si O Si Si O O O O Si O O O Si Si Si O O O Si Si Si Si O Si O O O O O O Si O O Si O O O O O O O O O Si O O Si O O Hf Hf O O O O Hf O Hf O O O O O O O Hf O O O O Hf Hf O O O Hf Hf O O Hf Hf O O O Hf O O O O O O O Hf Hf O Hf O O O O O O O O Hf O Hf O Hf Hf O O Hf O Hf O Hf O Hf Hf O O Sn O O Sn Sn O O O O O Sn Li O O O Sn O Li O Sn", "tags": "000101000001100001110101011000110100001110110110101011000011010011101011212221211122111211212222122122212211221122212211112211121211211221221111111111111111111111111", "positions_angstrom": [[4.517, 4.554, 6.283], [3.075, 4.313, 6.976], [4.161, 9.939, 6.3], [6.452, 8.115, 14.917], [8.043, 7.101, 6.365], [3.938, 1.0, 10.366], [4.951, 3.144, 5.626], [3.866, 0.668, 8.781], [1.1, 3.578, 8.643], [8.564, 9.489, 8.731], [5.426, 1.963, 6.643], [10.124, 8.989, 10.878], [8.31, 4.34, 12.728], [9.339, 2.092, 8.371], [1.422, 2.11, 6.535], [8.844, 5.83, 5.769], [1.598, 0.598, 7.116], [0.465, 5.963, 15.386], [3.743, 10.316, 11.484], [7.574, 7.981, 10.692], [9.036, 8.365, 6.427], [5.937, 5.868, 12.161], [6.899, 2.22, 7.209], [1.223, 9.604, 14.784], [2.257, 0.732, 8.594], [4.963, 5.217, 11.022], [8.565, 9.215, 10.358], [7.51, 6.721, 7.863], [4.508, 1.939, 7.997], [8.569, 0.456, 6.474], [1.44, 7.28, 11.75], [2.816, 6.622, 12.322], [5.689, 4.797, 7.39], [3.765, 0.546, 12.956], [2.621, 10.382, 6.08], [6.006, 6.187, 8.162], [9.541, 4.578, 6.484], [8.461, 1.982, 6.99], [5.012, 9.458, 11.016], [5.51, 5.961, 9.685], [3.968, 7.7, 12.493], [9.264, 9.726, 7.264], [3.225, 1.382, 14.219], [0.952, 8.828, 11.777], [1.624, 3.633, 7.09], [9.328, 1.91, 12.346], [8.406, 0.881, 15.266], [5.227, 0.574, 5.828], [5.597, 6.744, 14.948], [0.638, 4.596, 6.225], [0.435, 3.981, 12.894], [5.017, 7.252, 7.441], [3.356, 5.46, 11.26], [8.02, 0.946, 12.466], [9.304, 4.631, 8.118], [4.519, 5.859, 5.292], [5.155, 7.275, 5.814], [0.322, 10.137, 7.309], [3.797, 7.429, 17.066], [6.623, 8.648, 13.442], [6.736, 7.377, 5.431], [2.544, 8.705, 15.173], [4.384, 8.617, 5.393], [4.37, 9.854, 7.939], [0.612, 9.216, 13.364], [9.775, 3.7, 10.555], [9.587, 3.496, 12.17], [8.979, 3.137, 5.968], [8.005, 0.012, 11.153], [10.008, 3.449, 9.003], [5.151, 3.656, 11.361], [2.514, 5.916, 13.761], [3.774, 2.879, 22.188], [2.161, 6.684, 19.536], [9.018, 1.468, 21.703], [3.777, 1.507, 23.662], [2.027, 3.997, 21.886], [2.261, 10.165, 17.722], [0.276, 2.882, 22.184], [7.194, 2.571, 20.018], [2.114, 1.069, 19.622], [3.139, 5.076, 16.113], [5.523, 1.468, 21.702], [3.772, 6.766, 23.633], [4.198, 1.231, 15.534], [9.499, 5.133, 18.46], [1.855, 0.64, 14.831], [2.03, 9.254, 21.874], [5.514, 7.088, 19.505], [1.759, 4.857, 19.274], [7.275, 4.327, 23.707], [0.388, 7.758, 19.975], [3.772, 4.324, 23.708], [0.278, 8.137, 22.154], [5.523, 5.475, 23.272], [9.023, 3.994, 21.892], [9.662, 2.11, 17.814], [3.781, 9.563, 23.692], [9.028, 0.212, 23.28], [7.273, 8.997, 17.522], [5.523, 3.995, 21.896], [0.277, 4.327, 23.701], [7.278, 8.133, 22.158], [5.586, 3.838, 19.263], [0.274, 6.767, 23.626], [5.52, 6.722, 21.68], [4.057, 2.755, 20.079], [8.643, 6.473, 19.583], [5.532, 9.251, 21.877], [2.027, 6.726, 21.676], [6.672, 1.825, 12.571], [0.889, 3.347, 16.188], [7.272, 1.509, 23.664], [0.279, 9.564, 23.692], [0.277, 1.508, 23.653], [8.948, 1.431, 19.551], [3.779, 8.134, 22.156], [7.272, 6.767, 23.635], [5.026, 5.775, 16.531], [3.723, 7.854, 20.068], [5.699, 9.27, 15.898], [3.738, 0.108, 19.985], [9.019, 6.723, 21.677], [7.282, 9.564, 23.698], [7.267, 7.992, 20.064], [6.336, 7.033, 17.67], [5.447, 1.836, 18.025], [2.026, 5.475, 23.265], [6.932, 5.401, 19.777], [7.272, 2.881, 22.189], [7.565, 0.022, 19.23], [5.58, 0.714, 19.652], [9.025, 5.475, 23.267], [0.271, 9.578, 16.117], [5.978, 4.142, 17.274], [5.53, 0.213, 23.281], [2.031, 1.47, 21.701], [0.684, 1.351, 16.621], [9.027, 9.252, 21.875], [2.03, 0.213, 23.278], [2.812, 2.878, 13.793], [0.457, 3.801, 18.307], [0.272, 8.892, 18.156], [7.417, 2.163, 15.359], [7.836, 7.957, 15.728], [5.916, 7.917, 11.821], [8.16, 10.499, 16.596], [0.198, 2.676, 20.084], [1.464, 4.308, 14.538], [3.964, 9.422, 16.943], [5.388, 9.44, 18.434], [4.397, 5.485, 18.937], [1.389, 7.318, 17.712], [1.928, 2.229, 18.069], [9.895, 1.45, 15.173], [2.187, 6.817, 15.865], [9.244, 6.705, 15.796], [0.22, 0.088, 19.277], [5.449, 3.939, 14.678], [8.18, 0.116, 13.857], [6.457, 3.744, 12.972], [9.006, 7.995, 18.118], [3.276, 3.213, 11.807], [2.211, 9.749, 11.318], [5.681, 2.5, 16.113]]}, "structure_after_r2SCAN": {"cell_angstrom": [10.5, 10.5, 29.0], "elements": "Si O Si Si Si O O Si O O Si O O O O O Si O Si O O O O Si O Si Si O O O O Si O O O Si Si Si O O O Si Si Si Si O Si O O O O O O Si O O Si O O O O O O O O O Si O O Si O O Hf Hf O O O O Hf O Hf O O O O O O O Hf O O O O Hf Hf O O O Hf Hf O O Hf Hf O O O Hf O O O O O O O Hf Hf O Hf O O O O O O O O Hf O Hf O Hf Hf O O Hf O Hf O Hf O Hf Hf O O Sn O O Sn Sn O O O O O Sn Li O O O Sn O Li O Sn", "tags": "000101000001100001110101011000110100001110110110101011000011010011101011212221211122111211212222122122212211221122212211112211121211211221221111111111111111111111111", "positions_angstrom": [[4.517, 4.554, 6.283], [3.075, 4.313, 6.976], [4.161, 9.939, 6.3], [6.898, 7.749, 14.686], [8.043, 7.101, 6.365], [4.048, 0.793, 10.381], [4.951, 3.144, 5.626], [3.866, 0.668, 8.781], [1.1, 3.578, 8.643], [8.564, 9.489, 8.731], [5.426, 1.963, 6.643], [10.295, 8.793, 10.811], [8.631, 4.147, 12.863], [9.339, 2.092, 8.371], [1.422, 2.11, 6.535], [8.844, 5.83, 5.769], [1.598, 0.598, 7.116], [0.938, 5.436, 15.262], [3.956, 9.915, 11.322], [7.821, 7.731, 10.609], [9.036, 8.365, 6.427], [6.131, 5.553, 12.083], [6.899, 2.22, 7.209], [1.723, 9.121, 14.652], [2.257, 0.732, 8.594], [5.14, 4.951, 10.907], [8.717, 9.042, 10.314], [7.51, 6.721, 7.863], [4.508, 1.939, 7.997], [8.569, 0.456, 6.474], [1.614, 6.959, 11.619], [3.016, 6.29, 12.128], [5.689, 4.797, 7.39], [4.149, 0.011, 12.826], [2.621, 10.382, 6.08], [6.006, 6.187, 8.162], [9.541, 4.578, 6.484], [8.461, 1.982, 6.99], [5.198, 9.125, 10.702], [5.641, 5.962, 9.715], [4.164, 7.399, 12.248], [9.264, 9.726, 7.264], [3.707, 0.931, 14.069], [1.151, 8.522, 11.657], [1.624, 3.633, 7.09], [9.484, 1.705, 12.225], [8.884, 0.501, 15.128], [5.227, 0.574, 5.828], [6.131, 6.328, 14.688], [0.638, 4.596, 6.225], [0.755, 3.601, 12.799], [5.017, 7.252, 7.441], [3.541, 5.148, 11.058], [8.185, 0.747, 12.411], [9.304, 4.631, 8.118], [4.519, 5.859, 5.292], [5.155, 7.275, 5.814], [0.322, 10.137, 7.309], [4.361, 6.843, 16.849], [6.815, 8.396, 13.242], [6.736, 7.377, 5.431], [2.984, 8.142, 14.947], [4.384, 8.617, 5.393], [4.37, 9.854, 7.939], [0.958, 8.873, 13.268], [9.804, 3.653, 10.562], [9.828, 3.282, 12.156], [8.979, 3.137, 5.968], [8.101, -0.204, 11.124], [10.008, 3.449, 9.003], [5.487, 3.398, 11.124], [2.871, 5.516, 13.553], [4.45, 2.285, 22.001], [2.902, 6.035, 19.347], [9.694, 0.874, 21.516], [4.452, 0.913, 23.475], [2.703, 3.403, 21.699], [2.873, 9.459, 17.682], [0.952, 2.288, 21.996], [7.829, 2.0, 19.844], [2.744, 0.505, 19.419], [3.64, 4.571, 15.842], [6.199, 0.874, 21.515], [4.448, 6.173, 23.446], [4.763, 0.889, 15.291], [10.167, 4.552, 18.338], [2.41, 0.133, 14.749], [2.705, 8.66, 21.687], [6.189, 6.552, 19.303], [2.43, 4.225, 19.099], [7.951, 3.734, 23.519], [1.025, 7.153, 19.81], [4.447, 3.731, 23.521], [0.954, 7.543, 21.967], [6.199, 4.881, 23.085], [9.699, 3.4, 21.704], [10.214, 1.602, 17.651], [4.457, 8.969, 23.505], [9.704, -0.382, 23.093], [7.922, 8.451, 17.299], [6.199, 3.401, 21.709], [0.953, 3.733, 23.514], [7.954, 7.54, 21.971], [6.199, 3.327, 19.125], [0.95, 6.173, 23.439], [6.196, 6.128, 21.493], [4.704, 2.196, 19.904], [9.337, 5.933, 19.394], [6.208, 8.658, 21.69], [2.703, 6.133, 21.489], [6.861, 1.658, 12.61], [1.425, 2.802, 15.995], [7.948, 0.915, 23.476], [0.955, 8.971, 23.505], [0.953, 0.914, 23.466], [9.592, 0.862, 19.385], [4.455, 7.54, 21.969], [7.948, 6.173, 23.448], [5.588, 5.253, 16.208], [4.387, 7.326, 19.879], [6.203, 8.821, 15.79], [4.409, -0.411, 19.749], [9.695, 6.129, 21.49], [7.957, 8.97, 23.51], [7.945, 7.421, 19.879], [6.903, 6.478, 17.408], [6.082, 1.265, 17.83], [2.702, 4.881, 23.078], [7.59, 4.865, 19.543], [7.948, 2.287, 22.002], [8.236, -0.544, 19.04], [6.258, 0.179, 19.467], [9.7, 4.881, 23.08], [0.831, 9.102, 16.03], [6.431, 3.652, 17.146], [6.206, -0.381, 23.094], [2.707, 0.877, 21.514], [1.129, 0.816, 16.432], [9.703, 8.658, 21.688], [2.706, -0.381, 23.091], [3.249, 2.391, 13.552], [1.109, 3.243, 18.111], [0.928, 8.294, 18.05], [8.049, 1.866, 15.377], [8.344, 7.566, 15.389], [6.112, 7.635, 11.623], [8.678, 10.039, 16.407], [0.891, 2.081, 19.891], [1.941, 3.821, 14.355], [4.585, 8.798, 16.977], [6.088, 8.808, 18.348], [4.952, 4.964, 18.941], [2.011, 6.695, 17.579], [2.512, 1.587, 17.812], [10.413, 0.908, 14.914], [2.674, 6.302, 15.674], [9.707, 6.227, 15.28], [0.825, -0.472, 19.11], [5.953, 3.63, 14.645], [8.397, -0.155, 13.738], [6.742, 3.622, 12.827], [9.635, 7.433, 17.881], [3.921, 2.372, 11.55], [2.413, 9.414, 11.138], [6.229, 2.041, 15.952]]}, "run_times": ["melt and quench of 2 cells with the learned potential PET-MAD, 64 runs (165 atoms): 2,043 to 7,352 s each on 4 vCPUs (AMD EPYC, Intel Xeon).", "r²SCAN relaxation, 126 runs (165 atoms): 115 to 735 s each on 16 vCPUs (AMD EPYC, Intel Xeon).", "HSE06 single point, 3 runs (165 atoms): 440 to 572 s each on 16 vCPUs (AMD EPYC)."]}